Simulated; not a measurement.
{"formula": "K2NaCuF6", "space_group": "Fm-3m", "property": "refractive index and optical absorption", "method": {"name": "r²SCAN by independent particles, moved to HSE06's gap, without excitons, local fields, phonons or spin–orbit coupling", "program": "dft", "known_error": "We have no test on magnets, and in our tests on 54 other crystals with direct gaps over 1.2 eV, it missed the refractive index measured below the gap by 3% on average."}, "notes": ["In a magnet one shift for all transitions is crude, and those within an ion's own shell, which colour many such crystals, are missing. Its magnetic order, with its orbitals, has less symmetry than the given structure, and so adds to any difference between polarisations. Domains, or warmth, would average that part out.", "The onsets share the error of HSE06's gap. In our tests on 44 magnetic insulators of 3d metals, HSE06 missed the measured gap, mostly an edge of absorption, by 0.7 eV on average, and was usually too wide.", "The remaining notes are on the crystal's structure and ground state.", "r²SCAN can choose the wrong magnetic order, or give one to a crystal that really has none."], "caution": "Some of these results are doubtful; see the notes after them.", "structure": {"cell": {"a": 8.187}, "sites": [["K", "8c", 0.25, 0.25, 0.25], ["Na", "4a", 0, 0, 0], ["Cu", "4b", 0.5, 0.5, 0.5], ["F", "24e", 0.2695, 0, 0]], "relaxed_in": "r²SCAN", "starting_structure": "a calculated one from the Materials Project"}, "values": {"refractive_index_at_long_wavelengths": 1.5, "electronic_permittivity": 2.26, "refractive_index_at_589_nm": 1.53, "abbe_number": 30, "onset_of_direct_absorption_at_1_per_μm_eV": 4.27, "onset_above_band_gap_eV": 0.1, "onset_of_direct_absorption_at_10_per_μm_eV": 4.44, "direct_absorption_at_589_nm_per_μm": 0, "efficiency_of_an_ideal_solar_cell_0.5_μm_thick_by_direct_absorption_percent": 0.0}, "ground_state": {"method": "r²SCAN", "program": "dft", "energy_above_hull_meV_per_atom": 0, "magnetic_order": "antiferromagnetic"}, "notes_on_the_results": {"notes": ["Every transition is moved up by 2.05 eV, which makes the least direct gap 4.21 eV, as in HSE06. The band gap in HSE06 is 4.17 eV, and without phonons nothing is absorbed between the two.", "The transition across r²SCAN's least direct gap is weak: its Kane energy 2|p|²/m is 0.03 eV, as a mean over polarisations. The first transition at that point whose mean Kane energy is 1 eV or more lies 2.49 eV higher.", "Some polarisation reaches 1 per μm at 4.22 eV, and at 4.32 eV all of them do, a spread of 0.10 eV.", "Up to 11 eV, the mean ε₂, smoothed, has peaks of 0.39 at 4.5 eV, 3.5 at 5.3 eV and 5.7 at 6.9 eV.", "The order of its spins splits polarisations that the given structure makes alike, so the spread of the onsets is unsure, and the birefringence may owe something to that order.", "The remaining notes are on the crystal's structure and ground state.", "Without a U, the gap in r²SCAN of a compound with moments on an open d shell can be several times too narrow."]}, "run_times": {"this_property": ["HSE06 single point with band energies (20 atoms, 32 k-points, bands at 1 k-point, spin-polarised): 39 s on 16 vCPUs (AMD EPYC).", "r²SCAN single point with independent-particle optics, 2 runs (20 atoms, 216 k-points, spin-polarised): 25 s (1 k-point for the optics, 29 empty bands) and 4.0 min (60 empty bands) on 16 vCPUs (AMD EPYC).", "Together these used 81 vCPU-minutes."]}}